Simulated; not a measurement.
{"series": "Permittivity and gap: rutile TiO₂ with 1 Zr for Ti in 8 formula units, as a (hkl) film clamped to the lattice of MoO₂", "what_changes": "the film's plane", "about": "These values are gathered from the members' own records, and the series may have further members that aren't given here. A pair of members is compared in the methods that have both. The methods disagree on it if two put it in opposite orders, each by more than any stated margin, and it's otherwise too close to tell if one is within that margin. Signs are counted likewise. A percentage is null where the mean size is within the margin. Agreement between methods doesn't show that they're right.", "quantities": [{"quantity": "1000 over the static permittivity normal to the film", "methods_and_checks": ["DFT in VASP at 0 K, in small ordered cells, from structures that the learned potential PET-MAD proposed. Each functional has its own relaxations. A ferroelectric cell's permittivity is that of one frozen domain. So a dopant or strain that makes it more polar can lower it here, and yet raise it at room temperature, by bringing the Curie point nearer. No such permittivity has a check against measurements. Of the checks against measurements that bear on such cells, r²SCAN+rVV10 passed 1 and missed 4, as the members' records say. It missed the check of changes with doping and alloying. A doped cell is one arrangement in one shape of cell, either of which can decide the sign of a change. Undoped rutile TiO₂ is much too soft here. Its permittivity in r²SCAN+rVV10 is about 270 along a and 440 along c, against a measured 90 and 167 at room temperature, and 115 and 251 at 4 K (Samara and Peercy). So it probably turns polar too readily with strain or dopants. In PBEsol even the stress-free crystal distorts, by its vibration at (½, ½, ¼), which the real one doesn't."], "members": [{"member": "(101)", "note": "By formal charges, its ions' shifts give a polarisation in µC/cm² of 8.7 in r²SCAN+rVV10, 9.5 in PBEsol and 6.8 in the LDA. Its own record lists a doubt.", "r²SCAN+rVV10": 7.2, "PBEsol": 6.4, "LDA": 7.2}, {"member": "(110)", "note": "By formal charges, its ions' shifts give a polarisation in µC/cm² of 5.3 in r²SCAN+rVV10, 5.2 in PBEsol and 4.7 in the LDA. Its own record lists a doubt.", "r²SCAN+rVV10": 13.3, "PBEsol": 10.8, "LDA": 14.5}], "agreement": {"margin": 0.4, "all methods": {"on_each_member's_sign": {"agree": 2, "disagree": 0}, "on_each_pair's_order": {"agree": 1, "disagree": 0}}, "PBEsol against r²SCAN+rVV10": {"on_each_member's_sign": {"agree": 2, "disagree": 0}, "on_each_pair's_order": {"agree": 1, "disagree": 0}, "mean_difference": -1.65, "mean_absolute_difference_as_percent_of_the_mean_size": 16.1, "mean_absolute_difference_in_changes_between_members_as_percent_of_their_mean_size": 27.9}, "LDA against r²SCAN+rVV10": {"on_each_member's_sign": {"agree": 2, "disagree": 0}, "on_each_pair's_order": {"agree": 1, "disagree": 0}, "mean_difference": 0.6, "mean_absolute_difference_as_percent_of_the_mean_size": 5.9, "mean_absolute_difference_in_changes_between_members_as_percent_of_their_mean_size": 19.7}}}, {"quantity": "1000 over the mean static permittivity", "methods_and_checks": ["DFT in VASP at 0 K, in small ordered cells, from structures that the learned potential PET-MAD proposed. Each functional has its own relaxations. A ferroelectric cell's permittivity is that of one frozen domain. So a dopant or strain that makes it more polar can lower it here, and yet raise it at room temperature, by bringing the Curie point nearer. No such permittivity has a check against measurements. Of the checks against measurements that bear on such cells, r²SCAN+rVV10 passed 1 and missed 4, as the members' records say. It missed the check of changes with doping and alloying. A doped cell is one arrangement in one shape of cell, either of which can decide the sign of a change. Undoped rutile TiO₂ is much too soft here. Its permittivity in r²SCAN+rVV10 is about 270 along a and 440 along c, against a measured 90 and 167 at room temperature, and 115 and 251 at 4 K (Samara and Peercy). So it probably turns polar too readily with strain or dopants. In PBEsol even the stress-free crystal distorts, by its vibration at (½, ½, ¼), which the real one doesn't."], "members": [{"member": "(101)", "note": "By formal charges, its ions' shifts give a polarisation in µC/cm² of 8.7 in r²SCAN+rVV10, 9.5 in PBEsol and 6.8 in the LDA. Its own record lists a doubt.", "r²SCAN+rVV10": 6.6, "PBEsol": 6.3, "LDA": 5.8}, {"member": "(110)", "note": "By formal charges, its ions' shifts give a polarisation in µC/cm² of 5.3 in r²SCAN+rVV10, 5.2 in PBEsol and 4.7 in the LDA. Its own record lists a doubt.", "r²SCAN+rVV10": 16.7, "PBEsol": 14.6, "LDA": 17.1}], "agreement": {"margin": 0.4, "all methods": {"on_each_member's_sign": {"agree": 2, "disagree": 0}, "on_each_pair's_order": {"agree": 1, "disagree": 0}}, "PBEsol against r²SCAN+rVV10": {"on_each_member's_sign": {"agree": 2, "disagree": 0}, "on_each_pair's_order": {"agree": 1, "disagree": 0}, "mean_difference": -1.2, "mean_absolute_difference_as_percent_of_the_mean_size": 10.3, "mean_absolute_difference_in_changes_between_members_as_percent_of_their_mean_size": 17.8}, "LDA against r²SCAN+rVV10": {"on_each_member's_sign": {"agree": 2, "disagree": 0}, "on_each_pair's_order": {"agree": 1, "disagree": 0}, "mean_difference": -0.2, "mean_absolute_difference_as_percent_of_the_mean_size": 5.2, "mean_absolute_difference_in_changes_between_members_as_percent_of_their_mean_size": 11.9}}}, {"quantity": "the permittivity between fields of ±1 MV/cm normal to the film", "methods_and_checks": ["DFT in VASP at 0 K, in small ordered cells, from structures that the learned potential PET-MAD proposed. Each functional has its own relaxations. Of the checks against measurements that bear on such cells, r²SCAN+rVV10 passed none and missed 1, as the members' records say. A doped cell is one arrangement in one shape of cell, either of which can decide the sign of a change."], "members": [{"member": "(101)", "note": "Its own record lists a doubt.", "r²SCAN+rVV10": 137.0, "PBEsol": 150.0, "LDA": 144.0}, {"member": "(110)", "note": "Its own record lists a doubt.", "r²SCAN+rVV10": 73.9, "PBEsol": 88.2, "LDA": 67.6}], "agreement": {"margin": 4.1, "all methods": {"on_each_member's_sign": {"agree": 2, "disagree": 0}, "on_each_pair's_order": {"agree": 1, "disagree": 0}}, "PBEsol against r²SCAN+rVV10": {"on_each_member's_sign": {"agree": 2, "disagree": 0}, "on_each_pair's_order": {"agree": 1, "disagree": 0}, "mean_difference": 13.6, "mean_absolute_difference_as_percent_of_the_mean_size": 12.9, "mean_absolute_difference_in_changes_between_members_as_percent_of_their_mean_size": 2.1}, "LDA against r²SCAN+rVV10": {"on_each_member's_sign": {"agree": 2, "disagree": 0}, "on_each_pair's_order": {"agree": 1, "disagree": 0}, "mean_difference": 0.35, "mean_absolute_difference_as_percent_of_the_mean_size": 6.3, "mean_absolute_difference_in_changes_between_members_as_percent_of_their_mean_size": 21.1}}}, {"quantity": "the gap, in eV", "methods_and_checks": ["DFT in VASP at 0 K, in small ordered cells, from structures that the learned potential PET-MAD proposed. Each functional has its own relaxations, but for the hybrids and any G₀W₀, which are on the r²SCAN+rVV10 structures. Of the checks against measurements that bear on such cells, HSE06 passed 1 and missed none, as the members' records say. A doped cell is one arrangement in one shape of cell, either of which can decide the sign of a change."], "members": [{"member": "(101)", "note": "Its own record lists a doubt.", "r²SCAN+rVV10": 2.48, "PBEsol": 2.15, "LDA": 2.07, "HSE06": 3.66, "dielectric-dependent hybrid": 3.44}, {"member": "(110)", "note": "Its own record lists a doubt.", "r²SCAN+rVV10": 2.52, "PBEsol": 2.13, "LDA": 2.08, "HSE06": 3.68, "dielectric-dependent hybrid": 3.5}], "agreement": {"margin": 0.02, "all methods": {"on_each_member's_sign": {"agree": 2, "disagree": 0}, "on_each_pair's_order": {"agree": 0, "disagree": 0, "too_close_to_tell": 1}}, "PBEsol against r²SCAN+rVV10": {"on_each_member's_sign": {"agree": 2, "disagree": 0}, "on_each_pair's_order": {"agree": 0, "disagree": 0, "too_close_to_tell": 1}, "mean_difference": -0.36, "mean_absolute_difference_as_percent_of_the_mean_size": 14.4, "mean_absolute_difference_in_changes_between_members_as_percent_of_their_mean_size": 150.0}, "LDA against r²SCAN+rVV10": {"on_each_member's_sign": {"agree": 2, "disagree": 0}, "on_each_pair's_order": {"agree": 0, "disagree": 0, "too_close_to_tell": 1}, "mean_difference": -0.425, "mean_absolute_difference_as_percent_of_the_mean_size": 17.0, "mean_absolute_difference_in_changes_between_members_as_percent_of_their_mean_size": 75.0}, "HSE06 against r²SCAN+rVV10": {"on_each_member's_sign": {"agree": 2, "disagree": 0}, "on_each_pair's_order": {"agree": 0, "disagree": 0, "too_close_to_tell": 1}, "mean_difference": 1.17, "mean_absolute_difference_as_percent_of_the_mean_size": 46.8, "mean_absolute_difference_in_changes_between_members_as_percent_of_their_mean_size": 50.0}, "dielectric-dependent hybrid against r²SCAN+rVV10": {"on_each_member's_sign": {"agree": 2, "disagree": 0}, "on_each_pair's_order": {"agree": 1, "disagree": 0}, "mean_difference": 0.97, "mean_absolute_difference_as_percent_of_the_mean_size": 38.8, "mean_absolute_difference_in_changes_between_members_as_percent_of_their_mean_size": 50.0}}}]}